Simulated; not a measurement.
{"series": "CHCNC* → CHC* + CN*, on the clean faces of conductors", "what_changes": "the face", "about": "These values are gathered from the members' own records, and the series may have further members that aren't given here. A pair of members is compared in the methods that have both. The methods disagree on it if two put it in opposite orders, each by more than any stated margin, and it's otherwise too close to tell if one is within that margin. Signs are counted likewise. A percentage is null where the mean size is within the margin. Agreement between methods doesn't show that they're right.", "quantities": [{"quantity": "the reaction's energy, in eV", "methods_and_checks": ["Plane-wave PAW DFT. rev-vdW-DF2 made the structures and vibrations, from starts that learned potentials proposed, and r²SCAN+rVV10, optB88-vdW and RPBE are single points on those structures. optB88-vdW is close kin to rev-vdW-DF2, so their agreement shows little, and RPBE has no dispersion, so it binds large fragments too weakly. A star marks what is adsorbed. Each fragment is alone in its cell on a clean face, where a film that grows is crowded and rough. Energies are electronic, with no zero-point energy unless they say so. Against 9 binding energies of H, O and small molecules on Ru, Rh and Ir, derived from measurements, the mean absolute error was 0.33 eV (29% of the mean size) in rev-vdW-DF2, 0.49 (43%) in r²SCAN+rVV10, 0.33 (29%) in optB88-vdW and 0.29 (25%) in RPBE. In rev-vdW-DF2, all of them were too strong. RPBE's error is mostly that of NH₃ and two alkanes, which it binds too weakly or not at all. In rev-vdW-DF2, 7 differences between them of over 0.2 eV (0.61 on average) were 25% off, and 100% had the right sign. So rev-vdW-DF2 missed our pass mark (0.2 eV and 25%, with differences under 50% off and 85% right in sign). Trends between faces are barely tested. No measured case had a halogen, a precursor or a large ligand, or was on Mo or a compound."], "members": [{"member": "IrAl(110)", "rev-vdW-DF2": -0.33, "r²SCAN+rVV10": -0.44, "optB88-vdW": -0.42, "RPBE": -0.39}, {"member": "Ru(10-15)", "rev-vdW-DF2": -1.74, "r²SCAN+rVV10": -1.85, "optB88-vdW": -1.76, "RPBE": -1.85}], "agreement": {"margin": 0.05, "all methods but RPBE": {"on_each_member's_sign": {"agree": 2, "disagree": 0}, "on_each_pair's_order": {"agree": 1, "disagree": 0}}, "all methods": {"on_each_member's_sign": {"agree": 2, "disagree": 0}, "on_each_pair's_order": {"agree": 1, "disagree": 0}}, "r²SCAN+rVV10 against rev-vdW-DF2": {"on_each_member's_sign": {"agree": 2, "disagree": 0}, "on_each_pair's_order": {"agree": 1, "disagree": 0}, "mean_difference": -0.11, "mean_absolute_difference_as_percent_of_the_mean_size": 10.6, "mean_absolute_difference_in_changes_between_members_as_percent_of_their_mean_size": 0.0}, "optB88-vdW against rev-vdW-DF2": {"on_each_member's_sign": {"agree": 2, "disagree": 0}, "on_each_pair's_order": {"agree": 1, "disagree": 0}, "mean_difference": -0.055, "mean_absolute_difference_as_percent_of_the_mean_size": 5.3, "mean_absolute_difference_in_changes_between_members_as_percent_of_their_mean_size": 5.0}, "RPBE against rev-vdW-DF2": {"on_each_member's_sign": {"agree": 2, "disagree": 0}, "on_each_pair's_order": {"agree": 1, "disagree": 0}, "mean_difference": -0.085, "mean_absolute_difference_as_percent_of_the_mean_size": 8.2, "mean_absolute_difference_in_changes_between_members_as_percent_of_their_mean_size": 3.5}}}, {"quantity": "the barrier, as the rise from the reactants to the highest of them, the top and the products, in eV", "methods_and_checks": ["Plane-wave PAW DFT. rev-vdW-DF2 made the structures and vibrations, from starts that learned potentials proposed, and r²SCAN+rVV10, optB88-vdW and RPBE are single points on those structures. optB88-vdW is close kin to rev-vdW-DF2, so their agreement shows little, and RPBE has no dispersion, so it binds large fragments too weakly. A star marks what is adsorbed. Each fragment is alone in its cell on a clean face, where a film that grows is crowded and rough. Energies are electronic, with no zero-point energy unless they say so. Against 15 barriers of small molecules on Ru, Rh, Ir and NiAl, derived from measurements (three are those of functionals that match molecular beams, one of them RPBE), the mean absolute error was 0.41 eV (46% of the mean size) in rev-vdW-DF2, 0.50 (55%) in r²SCAN+rVV10, 0.35 (39%) in optB88-vdW and 0.16 (18%) in RPBE. On average rev-vdW-DF2 put the 7 from the gas 0.56 eV (77%) too low, the 5 splittings on the surface 0.29 eV (31%) too low and the 3 recombinations 0.28 eV (22%) too high. In rev-vdW-DF2, 29 differences between them of over 0.2 eV (0.87 on average) were 58% off, and 86% had the right sign. So rev-vdW-DF2 missed our pass mark (0.2 eV and 25%, with differences under 50% off and 85% right in sign). RPBE met it. Trends between faces are barely tested. No measured case had a halogen, a precursor or a large ligand, or was on Mo or a silicide."], "members": [{"member": "IrAl(110)", "rev-vdW-DF2": 0.3, "r²SCAN+rVV10": 0.29, "optB88-vdW": 0.25, "RPBE": 0.26}, {"member": "Ru(10-15)", "rev-vdW-DF2": 0.62, "r²SCAN+rVV10": 0.64, "optB88-vdW": 0.57, "RPBE": 0.43}], "agreement": {"margin": 0.05, "all methods but RPBE": {"on_each_member's_sign": {"agree": 2, "disagree": 0}, "on_each_pair's_order": {"agree": 1, "disagree": 0}}, "all methods": {"on_each_member's_sign": {"agree": 2, "disagree": 0}, "on_each_pair's_order": {"agree": 1, "disagree": 0}}, "r²SCAN+rVV10 against rev-vdW-DF2": {"on_each_member's_sign": {"agree": 2, "disagree": 0}, "on_each_pair's_order": {"agree": 1, "disagree": 0}, "mean_difference": 0.005, "mean_absolute_difference_as_percent_of_the_mean_size": 3.3, "mean_absolute_difference_in_changes_between_members_as_percent_of_their_mean_size": 9.4}, "optB88-vdW against rev-vdW-DF2": {"on_each_member's_sign": {"agree": 2, "disagree": 0}, "on_each_pair's_order": {"agree": 1, "disagree": 0}, "mean_difference": -0.05, "mean_absolute_difference_as_percent_of_the_mean_size": 10.9, "mean_absolute_difference_in_changes_between_members_as_percent_of_their_mean_size": 0.0}, "RPBE against rev-vdW-DF2": {"on_each_member's_sign": {"agree": 2, "disagree": 0}, "on_each_pair's_order": {"agree": 1, "disagree": 0}, "mean_difference": -0.115, "mean_absolute_difference_as_percent_of_the_mean_size": 25.0, "mean_absolute_difference_in_changes_between_members_as_percent_of_their_mean_size": 46.9}}}]}